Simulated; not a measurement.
{"formula": "RbCuCdSe2", "space_group": "Cmme", "property": "refractive index and optical absorption", "method": {"name": "r²SCAN+rVV10 by independent particles, moved to HSE06's gap, without excitons, local fields, phonons or spin–orbit coupling", "program": "dft", "known_error": "In our tests on 54 crystals with direct gaps over 1.2 eV, it missed the refractive index measured below the gap by 3% on average, while Abbe numbers were about a quarter too high, and absorption near the edge was often only half the measured."}, "notes": ["The onsets share the error of HSE06's gap. In our tests on 80 compounds of Cu or Ag, HSE06 missed the measured gap by 0.35 eV on average, and was usually too narrow.", "The remaining notes are on the crystal's structure and ground state.", "r²SCAN+rVV10 puts Cu's and Ag's filled d levels too high, so such a compound's gap is typically 0.6 to 1.1 eV too narrow, and can close."], "structure": {"cell": {"a": 6.465, "b": 14.333, "c": 5.856}, "sites": [["Rb", "4g", 0, 0.25, 0.2426], ["Cu", "4c", 0, 0, 0], ["Cd", "4b", 0.25, 0, 0.5], ["Se", "8m", 0, 0.1153, 0.7377]], "relaxed_in": "r²SCAN+rVV10", "starting_structure": "a calculated one from the Alexandria database"}, "values": {"refractive_index_at_long_wavelengths": 2.26, "electronic_permittivity": 5.12, "refractive_index_at_589_nm": 2.39, "refractive_index_at_589_nm_by_polarisation": {"along a": 2.39, "along b": 2.4, "along c": 2.38}, "birefringence_at_long_wavelengths": 0.014, "birefringence_at_589_nm": 0.021, "abbe_number": 13, "onset_of_direct_absorption_at_1_per_μm_eV": 3.52, "onset_above_band_gap_eV": 0.89, "onset_of_direct_absorption_at_10_per_μm_eV": 3.79, "direct_absorption_at_589_nm_per_μm": 0, "efficiency_of_an_ideal_solar_cell_0.5_μm_thick_by_direct_absorption_percent": 1.2}, "ground_state": {"method": "r²SCAN+rVV10", "program": "dft", "energy_above_hull_meV_per_atom": 41, "magnetic_order": "none"}, "notes_on_the_results": {"notes": ["Every transition is moved up by 0.88 eV, which makes the least direct gap 2.98 eV, as in HSE06. The band gap in HSE06 is 2.63 eV, and without phonons nothing is absorbed between the two.", "The transition across r²SCAN+rVV10's least direct gap, at Γ, is forbidden or nearly so: its Kane energy 2|p|²/m is under 0.01 eV. The first transition at that point whose mean Kane energy is 1 eV or more lies 0.63 eV higher.", "Direct absorption that is under 1 per μm, but can still matter in a thick piece, begins at the least direct gap of 2.98 eV.", "Some polarisation reaches 1 per μm at 3.42 eV, and at 3.56 eV all of them do, a spread of 0.14 eV. By axis, it is first reached at 3.56 eV along a, 3.42 eV along b and 3.52 eV along c.", "Up to 10 eV, the mean ε₂, smoothed by 0.1 eV, has peaks of 8.0 at 5.1 eV and 6.6 at 6.5 eV.", "Sunlight (AM1.5G) offers 4.8 mA/cm² above the band gap of 2.63 eV, of which a film 500 nm thick on a mirror, with no reflection at its front, absorbs 0.6 by direct transitions. With only the radiative loss of a perfect absorber with that gap, a film's efficiency would be 1.2%. With so indirect a gap a real film also absorbs with a phonon's help, as silicon does, and could be far more efficient.", "The remaining notes are on the crystal's structure and ground state.", "The crystal's relaxation began in space group P2/c with 10 atoms in the primitive cell, and ended within 0.03 Å of the higher symmetry of space group Cmme."]}, "run_times": {"this_property": ["HSE06 single point with band energies (10 atoms, 36 k-points, bands at 5 k-points): 18 s on 16 vCPUs (Intel Xeon).", "r²SCAN+rVV10 single point with independent-particle optics (10 atoms, 72 k-points, 36-point k-mesh for the optics, 129 bands, k·p interpolation between the k-points): 54 s on 4 vCPUs (Intel Xeon).", "r²SCAN+rVV10 single point with independent-particle optics (10 atoms, 72 k-points, 1 k-point for the optics, 19 empty bands): 53 s on 4 vCPUs (Intel Xeon).", "Together these used 12 vCPU-minutes."]}}